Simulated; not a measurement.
{"formula": "Sn2P2Se6", "space_group": "P2_1/c", "property": "large polarons", "method": {"name": "r²SCAN+rVV10, by Fröhlich's model and Feynman's solution of it, from the band masses, the Born charges and the vibrations at Γ, with the response to a field in r²SCAN", "program": "dft", "known_error": "In our tests on six simple semiconductors and halides, the electrons' coupling lay within 20% of the value that follows from measurements in five (listed by Devreese, arXiv:cond-mat/0004497) and was half of it in CuCl (whose measured phonon we took from memory), and holes, edges of d or f bands and compounds of Pb, Bi or Po weren't tested."}, "notes": ["Spin–orbit coupling is left out. Where an edge is made of the levels of Sn or Se, other than s levels, it can change that carrier's mass severalfold, and the other values change with the mass.", "Masses are in electron masses, at the polar phonons' energy from each band edge, and α is the Fröhlich coupling. The model leaves out short-range forces, which can trap a carrier whatever its α.", "Here k is in the reciprocal vectors of the cell that is given.", "The remaining notes are on the crystal's structure and ground state.", "The gap in r²SCAN+rVV10 is typically 20 to 30% too narrow, by our tests."], "caution": "Some of these results are doubtful; see the notes after them.", "structure": {"cell": {"a": 6.852, "b": 7.673, "c": 11.909, "beta": 124.36}, "sites": [["Sn", "4e", 0.2482, 0.128, 0.2891], ["P", "4e", 0.1224, 0.6062, 0.0673], ["Se", "4e", 0.1048, 0.1881, 0.9412], ["Se", "4e", 0.2912, 0.6985, 0.9646], ["Se", "4e", 0.3783, 0.0065, 0.7669]], "relaxed_in": "r²SCAN+rVV10", "starting_structure": "a measured one from the Crystallography Open Database"}, "values": {"electron_frohlich_coupling": 1.92, "electron_polaron_binding_meV": 29, "electron_polaron_mass_m_e": 0.83, "hole_frohlich_coupling": 1.95, "hole_polaron_binding_meV": 30, "hole_polaron_mass_m_e": 0.97, "mean_longitudinal_polar_phonon_meV": 15}, "ground_state": {"method": "r²SCAN+rVV10", "program": "dft", "energy_above_hull_meV_per_atom": 12, "magnetic_order": "none"}, "notes_on_the_results": {"notes": ["ε∞ is 9.98 and ε₀ is 41.3, and 1/ε∞ − 1/ε₀, as a mean over directions, is 0.0752. The longitudinal polar modes that screen most lie between 8 and 22 meV.", "Electrons, at a point near k = (0.42, 0.03, −0.76): the conductivity mass is 0.53, and α uses ⟨√m⟩² = 0.64. Summed over the polar modes, α is 1.92, and with a mean phonon of 15 meV the length √(ħ/2mω) is 20.2 Å. The polaron is bound by 28.6 meV, and its mass is 0.83. With the band's anisotropy, the coupling is taken to add to the polaron's mass as α = 2.31 would in a round band. By direction and band, the masses run from about 0.26 to 2.1 or more, so one mass stands for them only roughly. At 0.21 Å⁻¹ from this edge the band is still within 0.03 eV of it, where even the heaviest fitted mass would put it 0.08 eV away. So the band is flatter along that way than the model takes it to be, or has another valley there, and these carriers' values are rough.", "Holes, at a point near k = (0, 0.3, 0): the conductivity mass is 0.61, and α uses ⟨√m⟩² = 0.71. Summed over the polar modes, α is 1.95, and with a mean phonon of 15 meV the length √(ħ/2mω) is 18.9 Å. The polaron is bound by 30.0 meV, and its mass is 0.97. With the band's anisotropy, the coupling is taken to add to the polaron's mass as α = 2.33 would in a round band. By direction and band, the masses run from about 0.40 to 2.8 or more, so one mass stands for them only roughly. Another valley at a point near k = (0.45, 0, −0.6), 0.09 eV further from the gap, is left out.", "With so narrow a calculated gap, ε∞ and a light band's mass can be far off, and the polarons' values with them."]}, "run_times": {"this_property": ["r²SCAN+rVV10 finite-difference Γ-point phonons with their ground state (20 atoms, 36 k-points): 7.5 min on 16 vCPUs (AMD EPYC).", "r²SCAN DFPT permittivity and Born charges with their ground state (20 atoms, 36 k-points, further k-points of its own for the field's response): 3.1 min on 16 vCPUs (AMD EPYC).", "r²SCAN+rVV10 single point with band energies, 5 runs (20 atoms, 24 k-points): from 9 s (bands at 10 k-points) to 50 s (bands at 393 k-points) on 16 vCPUs (AMD EPYC), summing to 1.9 min.", "r²SCAN+rVV10 single point with band energies (20 atoms, 24 k-points, bands at 1 k-point): 18 s on 4 vCPUs (AMD EPYC).", "Together these used 3.3 vCPU-hours."]}}